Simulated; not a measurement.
{"series": "Ions by the loss of H from MHMe, in the gas", "what_changes": "the central atom, M", "about": "These values are gathered from the members' own records, and the series may have further members that aren't given here. A pair of members is compared in the methods that have both. The methods disagree on it if two put it in opposite orders, each by more than any stated margin, and it's otherwise too close to tell if one is within that margin. Signs are counted likewise. A percentage is null where the mean size is within the margin. Agreement between methods doesn't show that they're right.", "quantities": [{"quantity": "the threshold at 0 K of dissociative attachment, with the electron on what is lost, in eV", "methods_and_checks": ["A threshold is the least energy that an electron has to bring for the parts at rest, with no barrier or resonance calculated, and a negative one means that the step gives out energy. Single points in PySCF, in a triple-zeta basis with diffuse functions (quadruple zeta for CCSD(T)), on ωB97X-D3(BJ) structures, with a shared spin–orbit shift and, unless the value is vertical, zero-point energy. A member may never have been made. Each ion has the lowest form that any start reached. Other isomers weren't searched for, and may lie lower. Thresholds of attachment aren't checked against measurements."], "members": [{"member": "e⁻ + ZnHMe → ZnMe + H⁻", "ωB97M-V": 2.65, "PBE0-D3(BJ)": 2.64, "r²SCAN-D4": 2.62, "B2GP-PLYP-D3(BJ)": 2.77, "CCSD(T)": 2.69}, {"member": "e⁻ + BHMe → BMe + H⁻", "ωB97M-V": 2.29, "PBE0-D3(BJ)": 2.73, "r²SCAN-D4": 2.8, "B2GP-PLYP-D3(BJ)": 2.7, "CCSD(T)": 2.32}, {"member": "e⁻ + AlHMe → AlMe + H⁻", "ωB97M-V": 1.07, "PBE0-D3(BJ)": 1.42, "r²SCAN-D4": 1.52, "B2GP-PLYP-D3(BJ)": 1.43, "CCSD(T)": 1.21}, {"member": "e⁻ + GaHMe → GaMe + H⁻", "ωB97M-V": 0.79, "PBE0-D3(BJ)": 1.02, "r²SCAN-D4": 1.07, "B2GP-PLYP-D3(BJ)": 1.03, "CCSD(T)": 0.83}, {"member": "e⁻ + InHMe → InMe + H⁻", "ωB97M-V": 0.65, "PBE0-D3(BJ)": 0.79, "r²SCAN-D4": 0.83, "B2GP-PLYP-D3(BJ)": 0.74, "CCSD(T)": 0.6}, {"member": "e⁻ + SiHMe → SiMe + H⁻", "ωB97M-V": 2.5, "PBE0-D3(BJ)": 2.47, "r²SCAN-D4": 2.4, "B2GP-PLYP-D3(BJ)": 2.62, "CCSD(T)": 2.5}, {"member": "e⁻ + GeHMe → GeMe + H⁻", "ωB97M-V": 2.12, "PBE0-D3(BJ)": 2.2, "r²SCAN-D4": 2.14, "B2GP-PLYP-D3(BJ)": 2.31, "CCSD(T)": 2.19}, {"member": "e⁻ + SnHMe → SnMe + H⁻", "ωB97M-V": 1.83, "PBE0-D3(BJ)": 1.91, "r²SCAN-D4": 1.85, "B2GP-PLYP-D3(BJ)": 1.99, "CCSD(T)": 1.88}, {"member": "e⁻ + PHMe → PMe + H⁻", "ωB97M-V": 2.47, "PBE0-D3(BJ)": 2.53, "r²SCAN-D4": 2.47, "B2GP-PLYP-D3(BJ)": 2.61, "CCSD(T)": 2.44}, {"member": "e⁻ + AsHMe → AsMe + H⁻", "ωB97M-V": 2.13, "PBE0-D3(BJ)": 2.24, "r²SCAN-D4": 2.2, "B2GP-PLYP-D3(BJ)": 2.3, "CCSD(T)": 2.14}, {"member": "e⁻ + SbHMe → SbMe + H⁻", "ωB97M-V": 1.87, "PBE0-D3(BJ)": 1.97, "r²SCAN-D4": 1.91, "B2GP-PLYP-D3(BJ)": 2.03, "CCSD(T)": 1.86}, {"member": "e⁻ + SeHMe → SeMe + H⁻", "ωB97M-V": 2.36, "PBE0-D3(BJ)": 2.5, "r²SCAN-D4": 2.44, "B2GP-PLYP-D3(BJ)": 2.56, "CCSD(T)": 2.46}, {"member": "e⁻ + TeHMe → TeMe + H⁻", "ωB97M-V": 1.89, "PBE0-D3(BJ)": 2.04, "r²SCAN-D4": 1.96, "B2GP-PLYP-D3(BJ)": 2.08, "CCSD(T)": 1.96}], "agreement": {"margin": 0.05, "all methods": {"on_each_member's_sign": {"agree": 13, "disagree": 0}, "on_each_pair's_order": {"agree": 68, "disagree": 5, "too_close_to_tell": 5}}, "PBE0-D3(BJ) against ωB97M-V": {"on_each_member's_sign": {"agree": 13, "disagree": 0}, "on_each_pair's_order": {"agree": 68, "disagree": 4, "too_close_to_tell": 6}, "mean_difference": 0.142, "mean_absolute_difference_as_percent_of_the_mean_size": 7.8, "mean_absolute_difference_in_changes_between_members_as_percent_of_their_mean_size": 19.7}, "r²SCAN-D4 against ωB97M-V": {"on_each_member's_sign": {"agree": 13, "disagree": 0}, "on_each_pair's_order": {"agree": 68, "disagree": 4, "too_close_to_tell": 6}, "mean_difference": 0.122, "mean_absolute_difference_as_percent_of_the_mean_size": 7.5, "mean_absolute_difference_in_changes_between_members_as_percent_of_their_mean_size": 27.1}, "B2GP-PLYP-D3(BJ) against ωB97M-V": {"on_each_member's_sign": {"agree": 13, "disagree": 0}, "on_each_pair's_order": {"agree": 70, "disagree": 3, "too_close_to_tell": 5}, "mean_difference": 0.196, "mean_absolute_difference_as_percent_of_the_mean_size": 10.4, "mean_absolute_difference_in_changes_between_members_as_percent_of_their_mean_size": 13.4}, "CCSD(T) against ωB97M-V": {"on_each_member's_sign": {"agree": 13, "disagree": 0}, "on_each_pair's_order": {"agree": 72, "disagree": 0, "too_close_to_tell": 6}, "mean_difference": 0.0354, "mean_absolute_difference_as_percent_of_the_mean_size": 2.6, "mean_absolute_difference_in_changes_between_members_as_percent_of_their_mean_size": 8.4}}}, {"quantity": "the threshold at 0 K of dissociative ionisation, in eV", "methods_and_checks": ["A threshold is the least energy that an electron has to bring for the parts at rest, with no barrier or resonance calculated, and a negative one means that the step gives out energy. Single points in PySCF, in a triple-zeta basis with diffuse functions (quadruple zeta for CCSD(T)), on ωB97X-D3(BJ) structures, with a shared spin–orbit shift and, unless the value is vertical, zero-point energy. A member may never have been made. Each ion has the lowest form that any start reached. Other isomers weren't searched for, and may lie lower. The check that follows covers only the members that are marked as within it. On 16 measured thresholds of dissociative ionisation (of halomethanes, three hydrides and three carbonyls), ωB97M-V is off by a mean of 0.25 eV (2.1%), which passes the limit of 3% that was set beforehand, as do its trends."], "members": [{"member": "e⁻ + ZnHMe → ZnMe⁺ + H + 2 e⁻", "ωB97M-V": 10.66, "PBE0-D3(BJ)": 10.53, "r²SCAN-D4": 10.75, "B2GP-PLYP-D3(BJ)": 10.51, "CCSD(T)": 10.64}, {"member": "e⁻ + BHMe → BMe⁺ + H + 2 e⁻", "ωB97M-V": 11.84, "PBE0-D3(BJ)": 11.85, "r²SCAN-D4": 11.83, "B2GP-PLYP-D3(BJ)": 11.81, "CCSD(T)": 11.9}, {"member": "e⁻ + AlHMe → AlMe⁺ + H + 2 e⁻", "ωB97M-V": 9.57, "PBE0-D3(BJ)": 9.65, "r²SCAN-D4": 9.76, "B2GP-PLYP-D3(BJ)": 9.61, "CCSD(T)": 9.78}, {"member": "e⁻ + GaHMe → GaMe⁺ + H + 2 e⁻", "ωB97M-V": 9.37, "PBE0-D3(BJ)": 9.32, "r²SCAN-D4": 9.48, "B2GP-PLYP-D3(BJ)": 9.3, "CCSD(T)": 9.44}, {"member": "e⁻ + InHMe → InMe⁺ + H + 2 e⁻", "ωB97M-V": 8.82, "PBE0-D3(BJ)": 8.67, "r²SCAN-D4": 8.77, "B2GP-PLYP-D3(BJ)": 8.57, "CCSD(T)": 8.74}, {"member": "e⁻ + SiHMe → SiMe⁺ + H + 2 e⁻", "ωB97M-V": 10.05, "PBE0-D3(BJ)": 10.15, "r²SCAN-D4": 10.25, "B2GP-PLYP-D3(BJ)": 10.08, "CCSD(T)": 10.24}, {"member": "e⁻ + GeHMe → GeMe⁺ + H + 2 e⁻", "ωB97M-V": 9.78, "PBE0-D3(BJ)": 9.8, "r²SCAN-D4": 9.94, "B2GP-PLYP-D3(BJ)": 9.77, "CCSD(T)": 9.92}, {"member": "e⁻ + SnHMe → SnMe⁺ + H + 2 e⁻", "ωB97M-V": 9.32, "PBE0-D3(BJ)": 9.27, "r²SCAN-D4": 9.4, "B2GP-PLYP-D3(BJ)": 9.22, "CCSD(T)": 9.38}, {"member": "e⁻ + PHMe → PMe⁺ + H + 2 e⁻", "ωB97M-V": 11.9, "PBE0-D3(BJ)": 12.01, "r²SCAN-D4": 12.11, "B2GP-PLYP-D3(BJ)": 11.93, "CCSD(T)": 12.06}, {"member": "e⁻ + AsHMe → AsMe⁺ + H + 2 e⁻", "ωB97M-V": 11.35, "PBE0-D3(BJ)": 11.43, "r²SCAN-D4": 11.58, "B2GP-PLYP-D3(BJ)": 11.35, "CCSD(T)": 11.48}, {"member": "e⁻ + SbHMe → SbMe⁺ + H + 2 e⁻", "ωB97M-V": 10.51, "PBE0-D3(BJ)": 10.53, "r²SCAN-D4": 10.67, "B2GP-PLYP-D3(BJ)": 10.44, "CCSD(T)": 10.54}, {"member": "e⁻ + SeHMe → SeMe⁺ + H + 2 e⁻", "ωB97M-V": 11.97, "PBE0-D3(BJ)": 11.89, "r²SCAN-D4": 11.93, "B2GP-PLYP-D3(BJ)": 11.88, "CCSD(T)": 12.04}, {"member": "e⁻ + TeHMe → TeMe⁺ + H + 2 e⁻", "ωB97M-V": 11.02, "PBE0-D3(BJ)": 10.95, "r²SCAN-D4": 10.95, "B2GP-PLYP-D3(BJ)": 10.89, "CCSD(T)": 11.02}], "agreement": {"margin": 0.05, "all methods": {"on_each_member's_sign": {"agree": 13, "disagree": 0}, "on_each_pair's_order": {"agree": 74, "disagree": 1, "too_close_to_tell": 3}}, "PBE0-D3(BJ) against ωB97M-V": {"on_each_member's_sign": {"agree": 13, "disagree": 0}, "on_each_pair's_order": {"agree": 74, "disagree": 1, "too_close_to_tell": 3}, "mean_difference": -0.00846, "mean_absolute_difference_as_percent_of_the_mean_size": 0.7, "mean_absolute_difference_in_changes_between_members_as_percent_of_their_mean_size": 8.0}, "r²SCAN-D4 against ωB97M-V": {"on_each_member's_sign": {"agree": 13, "disagree": 0}, "on_each_pair's_order": {"agree": 76, "disagree": 1, "too_close_to_tell": 1}, "mean_difference": 0.0969, "mean_absolute_difference_as_percent_of_the_mean_size": 1.2, "mean_absolute_difference_in_changes_between_members_as_percent_of_their_mean_size": 9.8}, "B2GP-PLYP-D3(BJ) against ωB97M-V": {"on_each_member's_sign": {"agree": 13, "disagree": 0}, "on_each_pair's_order": {"agree": 76, "disagree": 0, "too_close_to_tell": 2}, "mean_difference": -0.0615, "mean_absolute_difference_as_percent_of_the_mean_size": 0.7, "mean_absolute_difference_in_changes_between_members_as_percent_of_their_mean_size": 7.5}, "CCSD(T) against ωB97M-V": {"on_each_member's_sign": {"agree": 13, "disagree": 0}, "on_each_pair's_order": {"agree": 76, "disagree": 0, "too_close_to_tell": 2}, "mean_difference": 0.0785, "mean_absolute_difference_as_percent_of_the_mean_size": 0.9, "mean_absolute_difference_in_changes_between_members_as_percent_of_their_mean_size": 7.8}}}, {"quantity": "the threshold at 0 K of dissociative attachment, with the electron on what remains, in eV", "methods_and_checks": ["A threshold is the least energy that an electron has to bring for the parts at rest, with no barrier or resonance calculated, and a negative one means that the step gives out energy. Single points in PySCF, in a triple-zeta basis with diffuse functions (quadruple zeta for CCSD(T)), on ωB97X-D3(BJ) structures, with a shared spin–orbit shift and, unless the value is vertical, zero-point energy. A member may never have been made. Each ion has the lowest form that any start reached. Other isomers weren't searched for, and may lie lower. Thresholds of attachment aren't checked against measurements."], "members": [{"member": "e⁻ + ZnHMe → ZnMe⁻ + H", "ωB97M-V": 2.6, "PBE0-D3(BJ)": 2.48, "r²SCAN-D4": 2.57, "B2GP-PLYP-D3(BJ)": 2.51, "CCSD(T)": 2.55}, {"member": "e⁻ + InHMe → InMe⁻ + H", "ωB97M-V": 1.31, "PBE0-D3(BJ)": 1.15, "r²SCAN-D4": 1.21, "B2GP-PLYP-D3(BJ)": 1.14, "CCSD(T)": 1.16}, {"member": "e⁻ + SiHMe → SiMe⁻ + H", "ωB97M-V": 2.56, "PBE0-D3(BJ)": 2.16, "r²SCAN-D4": 2.08, "B2GP-PLYP-D3(BJ)": 2.37, "CCSD(T)": 2.39}, {"member": "e⁻ + GeHMe → GeMe⁻ + H", "ωB97M-V": 2.17, "PBE0-D3(BJ)": 1.94, "r²SCAN-D4": 1.86, "B2GP-PLYP-D3(BJ)": 2.07, "CCSD(T)": 2.09}, {"member": "e⁻ + SnHMe → SnMe⁻ + H", "ωB97M-V": 1.77, "PBE0-D3(BJ)": 1.56, "r²SCAN-D4": 1.49, "B2GP-PLYP-D3(BJ)": 1.66, "CCSD(T)": 1.67}, {"member": "e⁻ + PHMe → PMe⁻ + H", "ωB97M-V": 2.6, "PBE0-D3(BJ)": 2.57, "r²SCAN-D4": 2.6, "B2GP-PLYP-D3(BJ)": 2.59, "CCSD(T)": 2.57}, {"member": "e⁻ + AsHMe → AsMe⁻ + H", "ωB97M-V": 2.17, "PBE0-D3(BJ)": 2.15, "r²SCAN-D4": 2.18, "B2GP-PLYP-D3(BJ)": 2.15, "CCSD(T)": 2.14}, {"member": "e⁻ + SbHMe → SbMe⁻ + H", "ωB97M-V": 1.63, "PBE0-D3(BJ)": 1.59, "r²SCAN-D4": 1.64, "B2GP-PLYP-D3(BJ)": 1.6, "CCSD(T)": 1.58}, {"member": "e⁻ + SeHMe → SeMe⁻ + H", "ωB97M-V": 1.47, "PBE0-D3(BJ)": 1.45, "r²SCAN-D4": 1.46, "B2GP-PLYP-D3(BJ)": 1.42, "CCSD(T)": 1.45}, {"member": "e⁻ + TeHMe → TeMe⁻ + H", "ωB97M-V": 1.03, "PBE0-D3(BJ)": 1.02, "r²SCAN-D4": 1.03, "B2GP-PLYP-D3(BJ)": 0.99, "CCSD(T)": 1.02}], "agreement": {"margin": 0.05, "all methods": {"on_each_member's_sign": {"agree": 10, "disagree": 0}, "on_each_pair's_order": {"agree": 38, "disagree": 2, "too_close_to_tell": 5}}, "PBE0-D3(BJ) against ωB97M-V": {"on_each_member's_sign": {"agree": 10, "disagree": 0}, "on_each_pair's_order": {"agree": 39, "disagree": 0, "too_close_to_tell": 6}, "mean_difference": -0.124, "mean_absolute_difference_as_percent_of_the_mean_size": 6.4, "mean_absolute_difference_in_changes_between_members_as_percent_of_their_mean_size": 20.9}, "r²SCAN-D4 against ωB97M-V": {"on_each_member's_sign": {"agree": 10, "disagree": 0}, "on_each_pair's_order": {"agree": 38, "disagree": 2, "too_close_to_tell": 5}, "mean_difference": -0.119, "mean_absolute_difference_as_percent_of_the_mean_size": 6.4, "mean_absolute_difference_in_changes_between_members_as_percent_of_their_mean_size": 27.3}, "B2GP-PLYP-D3(BJ) against ωB97M-V": {"on_each_member's_sign": {"agree": 10, "disagree": 0}, "on_each_pair's_order": {"agree": 41, "disagree": 0, "too_close_to_tell": 4}, "mean_difference": -0.081, "mean_absolute_difference_as_percent_of_the_mean_size": 4.2, "mean_absolute_difference_in_changes_between_members_as_percent_of_their_mean_size": 10.7}, "CCSD(T) against ωB97M-V": {"on_each_member's_sign": {"agree": 10, "disagree": 0}, "on_each_pair's_order": {"agree": 41, "disagree": 0, "too_close_to_tell": 4}, "mean_difference": -0.069, "mean_absolute_difference_as_percent_of_the_mean_size": 3.6, "mean_absolute_difference_in_changes_between_members_as_percent_of_their_mean_size": 9.3}}}]}